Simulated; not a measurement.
{"formula": "GeSe", "space_group": "Pnma", "property": "relaxed structure and ground state", "method": {"name": "PBEsol", "program": "dft", "in_general": "The crystal is relaxed with density functional theory in a plane-wave PAW code, using PBEsol, a GGA functional, with spin. DFT starts from a learned potential's guess (PET-MAD or PET-OMat) where that lies near the starting structure, and from the starting structure too where the guess goes far. A few collinear magnetic orders are tried wherever a moment survives, and the relaxation keeps the starting symmetry unless such an order lowers it. All this is at 0 K, for perfectly ordered crystals, without zero-point energy, spin–orbit coupling, a Hubbard U or long-range dispersion forces."}, "structure": {"cell": {"a": 10.7, "b": 3.85, "c": 4.279}, "sites": [["Ge", "4c", 0.1188, 0.25, 0.1079], ["Se", "4c", 0.3556, 0.25, 1.0057]], "relaxed_in": "PBEsol", "starting_structure": "a measured one from the Crystallography Open Database", "before_relaxation": {"space_group": "Pnma", "cell": {"a": 10.79, "b": 3.82, "c": 4.38}, "sites": [["Ge", "4c", 0.121, 0.25, 0.106], ["Se", "4c", 0.352, 0.25, 0.997]]}}, "values": {"volume_Å3_per_atom": 22.03, "density_g_per_cm3": 5.71, "formation_energy_eV_per_atom": -0.233, "band_gap_eV": 0.4, "least_direct_gap_eV": 0.73, "magnetic_order": "none"}, "measured": ["Measured at an unlisted temperature: a = 10.790 Å, b = 3.820 Å and c = 4.380 Å (Okazaki, Journal of the Physical Society of Japan 13, 1151, 1958; COD 1528768). The relaxed volume is 2.4% smaller. In the measured cell, the relaxed fractional coordinates put every atom within 0.06 Å of its measured place."], "notes_on_the_results": {"notes": ["Relaxed GeSe: space group Pnma, 8 atoms in the primitive cell, 22.03 Å³ per atom, 5.71 g/cm³", "Neighbours: Ge has 6 Se (3 at 2.57 to 2.58 and 3 at 3.23 to 3.27 Å) [GeSe₃ trigonal pyramid; 1 more Se at 3.85 Å]. Se has 6 Ge (3 at 2.57 to 2.58 and 3 at 3.23 to 3.27 Å). The shortest Ge–Ge distance is 3.32 Å.", "The strongest bonds, judged by their lengths, form layers, and the shortest contact between those is Ge–Se at 3.27 Å.", "Formation energy: −0.233 eV per atom, from Ge (space group Fd-3m) and trigonal Se (space group P3_121).", "Magnetism: no moments survive from a start with parallel spins.", "Band gap (PBEsol): 0.40 eV, indirect, from a point near k = (0, 0, 0.35) to a point near k = (0, 0, 0.08). The least direct gap is 0.73 eV, at a point near k = (0.11, 0, 0.38). Here k is in the reciprocal axes of the conventional cell."]}, "run_times": {"this_calculation": ["PBEsol single point (8 atoms, 50 k-points, spin-polarised): 15 s on 4 vCPUs (Intel Xeon).", "PBEsol relaxation, 3 runs (8 atoms): from 31 s (100 k-points, 2 steps) to 3.0 min (100 k-points, 13 steps) on 4 vCPUs (Intel Xeon), summing to 4.8 min.", "PBEsol single point with band energies, 4 runs (8 atoms, 120 k-points): from 8 s (bands at 16 k-points) to 23 s (bands at 130 k-points) on 4 vCPUs (Intel Xeon), summing to 68 s.", "Together these used 25 vCPU-minutes."]}}